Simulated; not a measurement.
{"film": "amorphous InGaZnO₄", "defect": "one added F", "series": "Added F atoms in amorphous InGaZnO₄, from site to site", "method": "Plane-wave PAW DFT in our DFT code, at the one k-point (¼, ¼, ¼) and at the film's own fixed lattice. r²SCAN found the structures, with the middle of a smooth cutoff at 330 eV in the searches and then at 540 eV. HSE06, DD-PBE0 and HISS are single points at those structures, at 510 eV. DD-PBE0 has 1/ε∞ = 0.276 of exact exchange, by the film's calculated ε∞, and HISS is a double range-separated hybrid. An even number of electrons was relaxed without spin, and then tested for a lower magnetic state in r²SCAN, but not in the hybrids. \"HSE06, relaxed\" is no single point, but has each structure converged again in HSE06. At each charge DFT relaxed starting structures about the site. Where a first round of those gave a form of the wanted sort, with an even number of electrons, a learned potential proposed more. The lowest form of that sort was taken, which needn't be the lowest in the cell. Where hops were searched, it then settled, step by step, into any lower minimum that it reaches with its charge kept, either over less than 0.2 eV or, if that minimum is no hop away, by a way no higher than its lowest hop. The film wasn't annealed about it. Only the ion F⁻ was searched, between the film's atoms or in the place of an O that it pushes out. The first starts lay within about 3.5 Å of the chosen O, and were followed wherever they relaxed to. A formation energy has the Fermi level at the same method's conduction edge, counts F from ½F₂ at rest, and has Kumagai and Oba's correction for a charge's images. The edges are from a 2×2×2 mesh through Γ. Electrons that spread over more than a quarter of the atoms are the band's, and give no value. Atoms' charges and spins, lengths and harmonic wavenumbers are r²SCAN's, the last with all but the defect's own atoms held. A free energy adds the ideal gases, those atoms' modes and an O₂'s spin states, less the chosen O's three modes for each O of the film that those atoms include or replace, and no other change in the film's vibrations or edges. To see whether the glass itself had relaxed, each of r²SCAN's forms was undone and relaxed, which can miss a gain. A form one hop away wasn't, and may include one. It's the end of a hop that was recorded, and others may end lower. In, Ga and Zn count as bonded to O, F or N within 2.65, 2.35 and 2.5 Å, and to Cl within 0.35 more. Two anions are bonded within 2.1 Å, or 2.3 with Cl. A metal's count of O leaves out an added O₂. Its bond to O is broken or made if it passes that length by 0.15 Å on both sides. Coordinates are in Å from the middle of the defect's anions, or from the O that has most of a lone hole, as are a form's distances to the chosen site and to other forms. The film's change leaves out any atom that is added or taken out, with its bonds.", "film's_making": "The film is modelled by 8 cubic, periodic and stoichiometric cells of 168 atoms, with no surface and no hydrogen of their own. A learned potential cooled each from a melt, at 10 K/ps from 1,900 to 700 K, at no pressure. r²SCAN relaxed the cells to zero pressure, though a cube keeps a shear stress of about 1 GPa, and aged them: it put a vacancy (neutral, and +2) or a proton at each O, or a hydride beside each metal atom, relaxed, undid that and relaxed again, and kept any form that was over 0.04 eV lower with no O–O or metal–metal bond. A wider search can still find lower ones. A sputtered or ALD film isn't made so, and its structure may differ.", "known_errors": "At 30 sites of ten such defects in three compositions, r²SCAN's search was repeated with up to twice the starts and other random shakes. Of their 55 forms, 51 kept their energy within 0.05 eV. The other four differed by 0.3 to 0.5 eV (20 to 35% of r²SCAN's mean gap), two each way, so a search can miss a lower form. In cells four times as large, relaxed again in r²SCAN at the lower cutoff and with no new search, 55 formation energies moved by 0.13 eV, and 39 levels by 0.12 (root mean squares; both about 9% of that gap). Those of charged added O, of two holes and of two trapped electrons moved by up to 0.5. At the same structures, 16 r²SCAN levels differed in VASP by 0.04 eV, and 47 formation energies by 0.08 (root mean squares; 3 and 6% of that gap).", "lab_check": "No energy or level of this defect in an amorphous film was compared with a measurement, so those and their trends with composition are unchecked. In crystals, the enthalpies of making ZnF₂ and GaF₃ from their metals' oxides and F₂, with O₂ given off, were compared with measured ones, at 298 K and with r²SCAN's harmonic modes. HSE06's were 2.5% off (0.05 eV for each F; a root mean square), within our bar of 0.2 eV, r²SCAN's and DD-PBE0's 3%, and HISS's 6%. HSE06's gap of amorphous InGaZnO₄ is 21% under measured ones, and DD-PBE0's and HISS's are 8 to 9% over.", "cell": {"atoms": "In24 Ga24 Zn24 O96", "side_Å": 12.92, "film's_density_g/cm³": 5.84}, "site": "cell 8, site 114, an O that was chosen at random, apart from its cell's others, though its defect then led to a lower form of the cell", "cell's_gap_eV": {"r²SCAN": 1.38, "HSE06": 2.51, "DD-PBE0": 3.46, "HISS": 3.42, "HSE06, relaxed": 2.58}, "calculated_static_permittivity_in_the_correction": 13.1, "charges": [{"charge": "−1", "starting_structures": "45", "it_is": "a fluoride ion", "its_anions": [{"atom": "F", "its_metals_(and_how_many_O_each_has)": "In at 2.08 Å (5 O), In at 2.15 Å (6 O)", "Bader_charge_e": -0.79}], "from_the_chosen_site_Å": 4.48, "film's_change": {"furthest_move": "O by 0.25 Å"}, "atoms_within_3.5_Å_xyz": "F 0.00 0.00 0.00; In -0.49 2.02 0.01; In 0.24 -2.06 -0.58; O 1.59 -1.70 1.06; O -1.57 -1.33 -1.59; O -1.97 1.37 1.39; O 1.23 1.83 -1.70; O 2.16 -1.21 -1.56; O -1.65 1.75 -1.72; O -1.91 -1.56 1.67; O 0.76 2.53 1.55; Ga -1.63 0.00 2.61; Ga 2.03 0.35 -2.48; In -3.05 0.11 -1.43", "its_own_atoms'_wavenumbers_cm⁻¹": [479, 222, 161], "formation_energy_eV": {"r²SCAN": -2.89, "HSE06": -2.88, "DD-PBE0": -3.34, "HISS": -3.62, "HSE06, relaxed": -2.91}, "of_which_the_images'_correction_in_r²SCAN_eV": 0.12, "to_add_for_a_free_energy_eV": {"against": "1 bar of F₂", "100 °C": 0.32, "250 °C": 0.44}}], "notes": ["Adding this defect and undoing it lowered the cell by 0.63 eV in r²SCAN, so the search began again from the lower cell, in which the chosen O may have moved, and all values are counted from that."], "note_on_the_runs": "A run of rough relaxations has up to four, with the time of all and the steps of the longest.", "run_times": ["rough r²SCAN relaxations of a search, in our DFT code, 30 runs (168 to 169 atoms): 59 to 2,185 s each on 4 vCPUs (AMD EPYC, Intel Xeon).", "relaxations with a learned potential, and not DFT, 2 runs (169 atoms): 7 s each on one shared H100.", "r²SCAN relaxation and single point, in our DFT code, 2 runs (168 to 169 atoms): 309 to 447 s each on 8 vCPUs (Intel Xeon).", "single points in HSE06, DD-PBE0, HISS, with the search for lower states, in our DFT code, 2 runs (168 to 169 atoms): 81 s each on one H100.", "HSE06 relaxation and single point, in our DFT code, 2 runs (168 to 169 atoms): 24 to 28 s each on one H100.", "r²SCAN force constants by finite differences, in our DFT code, 2 runs (168 to 169 atoms): 550 to 801 s each on 8 vCPUs (Intel Xeon).", "the molecule F₂ in each method, with its modes, in our DFT code (2 atoms): 120 s on 8 vCPUs (AMD EPYC).", "rough r²SCAN relaxations of a search, in our DFT code (168 atoms): 45 s on 8 vCPUs (AMD EPYC).", "single points in r²SCAN, HSE06, DD-PBE0, HISS, with the search for lower states, in our DFT code (168 atoms): 130 s on one H100.", "single points in HSE06, with the search for lower states, in our DFT code (168 atoms): 39 s on one H100.", "r²SCAN relaxation and single point, in our DFT code (168 atoms): 18 s on one H100."]}